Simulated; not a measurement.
{"formula": "K2Al2Sb2O7", "space_group": "P-3m1", "property": "band gap", "method": {"name": "HSE06, without phonons or spin–orbit coupling, but for the values that name the coupling", "program": "dft"}, "notes": ["HSE06's band edges were sought on its k-mesh, at points where the ground state's bands lie at or near their edges, and where its own levels pointed to a narrower gap. So a place that symmetry doesn't fix is usually taken from those bands, and is only rough.", "The change that spin–orbit coupling makes to the gap is from HSE06 made self-consistent with it.", "Coordinates of k are in the reciprocal axes of the conventional cell."], "values": {"band_gap_eV": 4.52, "gap_type": "indirect", "valence_top_at": "near k = (0.11, 0.03, 0)", "conduction_bottom_at": "K", "least_direct_gap_eV": 4.77, "least_direct_gap_at": "near k = (0.31, 0.31, 0)", "band_gap_with_spin_orbit_eV": 4.51, "least_direct_gap_with_spin_orbit_eV": 4.76}, "structure": {"cell": {"a": 5.654, "c": 8.046}, "sites": [["K", "2d", "1/3", "2/3", 0.4086], ["Al", "2c", 0, 0, 0.213], ["Sb", "2d", "1/3", "2/3", 0.8443], ["O", "1a", 0, 0, 0], ["O", "6i", 0.1686, 0.8314, 0.7086]], "relaxed_in": "r²SCAN", "starting_structure": "a measured one from the Crystallography Open Database"}, "ground_state": {"method": "r²SCAN", "program": "dft", "energy_above_hull_meV_per_atom": 0, "band_gap_eV": 3.85, "band_gap_with_spin_orbit_eV": 3.84, "magnetic_order": "none"}, "notes_on_the_results": {"on_the_method": {"known_error": "In our tests on crystals other than halides to which it gave 4 to 6 eV, HSE06 missed 14 measured band gaps by 0.4 eV on average, nearly always too narrow, and 28 edges of absorption by as much, either way."}}, "run_times": {"this_property": ["HSE06 single point with band energies, 2 runs (13 atoms): 7 s (18 k-points, bands at 2 k-points) and 15 s (36 k-points, bands at 6 k-points) on 16 vCPUs (AMD EPYC).", "HSE06+SOC single point with band energies (13 atoms, 18 k-points, bands at 2 k-points): 66 s on 16 vCPUs (AMD EPYC).", "Together these used 23 vCPU-minutes."]}}